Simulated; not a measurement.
{"formula": "CuAlTeS", "space_group": "Cc", "property": "electric field gradients and quadrupole couplings", "method": {"name": "r²SCAN", "program": "dft", "known_error": "In our tests on 74 crystals, 83 quadrupole couplings of various elements lay typically 10% from the measured ones, and within 25% four times in five, though small ones can be far off."}, "notes": ["The gradients are for atoms at rest. Vzz is the tensor's principal value of largest size. A coupling is the size of eQVzz/h, for the isotope's tabulated quadrupole moment Q (Stone, IAEA, INDC(NDS)-0833, 2021).", "Spin–orbit coupling is left out, which can move the gradients at and beside Te. In our tests it moved some heavy elements' by next to nothing, and Bi's in Bi₂Se₃ by over half.", "The remaining notes are on the crystal's structure and ground state.", "r²SCAN puts Cu's and Ag's filled d levels too high, so such a compound's gap is typically 0.6 to 1.1 eV too narrow, and can close."], "caution": "Some of these results are doubtful; see the notes after them.", "values": {"sites": {"Cu": {"Vzz_1e21_V_per_m2": 1.91, "asymmetry": 0.83, "Vzz_axis": "at 84° to its shortest bond (to S)", "isotope": "63Cu", "quadrupole_coupling_size_MHz": 10.2, "highest_NQR_line_MHz": 5.64}, "Al": {"Vzz_1e21_V_per_m2": -0.53, "asymmetry": 0.23, "isotope": "27Al", "quadrupole_coupling_size_MHz": 1.88, "highest_NQR_line_MHz": 0.559}, "Te": {"Vzz_1e21_V_per_m2": -19.7, "asymmetry": 0.61}, "S": {"Vzz_1e21_V_per_m2": 4.33, "asymmetry": 0.74, "isotope": "33S", "quadrupole_coupling_size_MHz": 7.27, "highest_NQR_line_MHz": 3.96}}}, "structure": {"cell": {"a": 8.003, "b": 8.001, "c": 6.83, "beta": 124.73}, "sites": [["Cu", "4a", 0, 0.1511, 0], ["Al", "4a", 0.0449, 0.3941, 0.4986], ["Te", "4a", 0.148, 0.121, 0.7497], ["S", "4a", 0.15, 0.3788, 0.249]], "relaxed_in": "r²SCAN", "starting_structure": "a calculated one from the Open Quantum Materials Database"}, "ground_state": {"method": "r²SCAN", "program": "dft", "energy_above_hull_meV_per_atom": 45, "magnetic_order": "none"}, "notes_on_the_results": {"notes": ["By Löwdin's projections, Cu's d orbitals hold 9.84 electrons, and dxy + dx²−y² − (dxz + dyz)/2 − dz² is 0.00, with z along the axis of Vzz. These counts move charge from anions to cations, so they compare only between sites with like neighbours, and to about 0.03 electron. A positive imbalance makes Vzz more positive, but uneven p orbitals, which aren't counted, often outweigh it.", "Where the asymmetry is near 1, Vzz's sign and axis say little."]}, "run_times": {"this_property": ["r²SCAN single point with electric field gradients (8 atoms, 245 k-points): 16 s on 4 vCPUs (AMD EPYC).", "r²SCAN single point (8 atoms, 245 k-points): 23 s on 4 vCPUs (AMD EPYC).", "Together these used 2.6 vCPU-minutes."]}}